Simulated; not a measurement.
{"formula": "Rb2PdBi2", "space_group": "Cmcm", "property": "relaxed structure and formation energy", "method": {"name": "r²SCAN+rVV10", "program": "dft"}, "notes": ["A learned potential took the relaxation's first steps, and DFT finished it. No distortion of lower symmetry was looked for, except any that an order of spins or orbitals brings, so the crystal may be unstable against one.", "The values with spin–orbit coupling rest on a further run, with no atom moved. All the others leave it out.", "The hull is built from a list of measured and predicted phases of these elements, in the same method. Most of those were relaxed by a learned potential and then loosely by DFT, which in a few left the potential's cell as it was.", "In our tests the cohesive energies of 22 transition metals missed by 0.4 eV per atom on average, and a compound carries its elements' errors in proportion.", "Without spin–orbit coupling, which lowers free atoms of Tl, Pb, Bi and Po, the cohesive energy is too high.", "A label such as Rb1 counts that element's sites, in the structure's order.", "The formation energy is relative to bcc Rb, fcc Pd (ferromagnetic in r²SCAN+rVV10, unlike the real metal; the moments lower that metal by about 10 meV per Pd atom) and rhombohedral Bi.", "Our list of phases has no other structure of this formula, so none was compared.", "With spin–orbit coupling a gap in r²SCAN+rVV10 is usually too narrow, so it needn't be nearer the real one than the gap without."], "caution": "Some of these results are doubtful; see the notes after them.", "structure": {"cell": {"a": 7.284, "b": 14.94, "c": 6.667}, "sites": [["Rb", "4c", 0, 0.192, 0.25], ["Rb", "4c", 0, 0.6033, 0.25], ["Pd", "4a", 0, 0, 0], ["Bi", "8g", 0.2041, 0.8931, 0.25]], "relaxed_in": "r²SCAN+rVV10", "before_relaxation": {"source": "a calculated one, made by putting other elements into a structure from the Materials Project or the Crystallography Open Database and relaxing it with the learned potential PET-OMat", "space_group": "Cmcm", "cell": {"a": 7.678, "b": 15.087, "c": 6.835}, "sites": [["Rb", "4c", 0, 0.1947, 0.25], ["Rb", "4c", 0, 0.5993, 0.25], ["Pd", "4a", 0, 0, 0], ["Bi", "8g", 0.1962, 0.8953, 0.25]]}}, "values": {"formation_energy_eV_per_atom": -0.46, "energy_above_hull_meV_per_atom": 0, "cohesive_energy_eV_per_atom": 2.7, "band_gap_eV": 0.62, "gap_is_direct": false, "least_direct_gap_eV": 0.73, "density_g_per_cm3": 6.37, "volume_Å3_per_atom": 36.27, "magnetic_order": "none", "formation_energy_with_spin_orbit_eV_per_atom": -0.453, "band_gap_with_spin_orbit_eV": 0.52, "least_direct_gap_with_spin_orbit_eV": 0.81, "dimensions_of_bonding": 3, "is_polar": false, "nearest_neighbours_Å": {"Pd–Bi": 2.75, "Rb–Pd": 3.32, "Rb–Bi": 3.7}, "neighbours": {"Rb1": "2 Pd at 3.32 Å (60° apart), 6 Bi (2 at 3.70 and 4 at 3.86 Å) and 4 Rb (2 at 3.88 and 2 at 4.52 Å)", "Rb2": "8 Bi (2 at 3.81, 4 at 3.97 and 2 at 4.58 Å), 6 Rb (2 at 3.88, 2 at 4.52 and 2 at 4.54 Å) and 4 Pd at 4.29 Å", "Pd": "4 Bi at 2.75 Å, 2 Rb at 3.32 Å and 2 Pd at 3.33 Å", "Bi": "2 Pd at 2.75 Å, 1 Bi at 2.97 Å and 8 Rb (6 at 3.70 to 3.97 and 2 at 4.58 to 4.71 Å) [3 more Bi at 4.31 to 4.62 Å]"}, "lowest_mixture_of_other_formulas": [{"formula": "RbBi", "space_group": "P2_1/c", "share_of_atoms": 0.56, "formation_energy_eV_per_atom": -0.483, "structure_is_from": "the Materials Project"}, {"formula": "Pd5Bi2", "space_group": "C2/m", "share_of_atoms": 0.28, "formation_energy_eV_per_atom": -0.272, "structure_is_from": "the Materials Project"}, {"formula": "Rb3Bi", "space_group": "Fm-3m", "share_of_atoms": 0.16, "formation_energy_eV_per_atom": -0.48, "structure_is_from": "the Materials Project"}], "energy_above_that_mixture_meV_per_atom": -36}, "notes_on_the_results": {"notes": ["With a gap as narrow as this crystal's, r²SCAN+rVV10 can put the wrong valley lowest, as it does in Ge.", "The relaxed crystal is itself among the listed phases, one built by analogy with a form of Cs₂PdBi₂.", "No moments survive from a start with parallel spins.", "The band gap is indirect, from a point near k = (0, 1, 0.48) to a point near k = (0.47, 0.08, 0.02). The least direct gap lies at a point near k = (0.47, 0.08, 0.02). Here k is in the reciprocal axes of the conventional cell.", "Spin–orbit coupling changes the gap by at most a third, and on average narrows the direct gaps by under a third of the least one, so the bands are taken not to be inverted by it.", "Spin–orbit coupling narrows the gap in r²SCAN+rVV10 little, if at all. In our tests on such compounds of Pb, Bi or Po, that gap was typically 20 to 30% narrower than HSE06's, which may itself be too wide."], "on_the_method": {"known_error": "On compounds with a large volume per atom in our tests, it missed measured formation enthalpies by 0.06 eV per atom and volumes by 1.7% on average. Its competing phases and elements may have used any of our builds. Put on one zero, their energies agreed within 0.13 meV per atom in nine of ten, but about one magnetic run in fifty ended in another state."}}, "run_times": {"relaxation_and_ground_state": ["The learned potential PET-MAD, first guess at the structure, which DFT may not use (10 atoms): 12 s on 4 vCPUs (AMD EPYC).", "r²SCAN+rVV10 single point (10 atoms, 36 k-points, spin-polarised): 8 s on 16 vCPUs (Intel Xeon).", "r²SCAN+rVV10 single point, 2 runs (10 atoms): 28 s (36 k-points) and 29 s (128 k-points) on 4 vCPUs (Intel Xeon).", "r²SCAN+rVV10 relaxation, 4 runs (10 atoms): from 20 s (36 k-points, 6 steps) to 34 s (120 k-points, 4 steps) on 4 vCPUs (Intel Xeon 6975P-C), summing to 1.9 min.", "r²SCAN+rVV10 single point with band energies, 3 runs (10 atoms, 90 k-points): from 23 s (bands at 86 k-points) to 32 s (bands at 47 k-points) on 4 vCPUs (Intel Xeon 6975P-C), summing to 83 s.", "r²SCAN+rVV10+SOC single point with band energies (10 atoms, 36 k-points, bands at 13 k-points): 79 s on 4 vCPUs (Intel Xeon).", "r²SCAN+rVV10+SOC single point with band energies (10 atoms, 36 k-points, with a search for the band edges over many further k-points): 3 s on one H100 GPU.", "Together these used 25 vCPU-minutes and 3 s of an H100."]}}